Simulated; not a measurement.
{"formula": "NaInCl3", "space_group": "R3", "property": "orbital make-up of the electronic states", "method": {"name": "r²SCAN+rVV10, with Löwdin's projections of the states", "program": "our DFT code", "known_error": "In our tests on 61 crystals, our DFT code and VASP agreed within 0.05 eV on a centre and 1 point on a share nine times in ten, but another choice of orbitals often changes a share by 10 to 60% of itself, and typically moves a centre by 0.1 eV, or by 0.3 for an early metal's d and 0.7 for a metal's p."}, "notes": ["Our DFT code projects the states on free atoms' orbitals, made orthogonal by Löwdin's method, and our own script averages over energy, so counts and shares are approximate.", "A shell's centre is the mean energy of the middle 80% of its filled states, over all its element's atoms, and its marks are the means around their 10% and 90% points. Its count includes its share of the bonds, so a formally empty shell has one too.", "Energies are from the valence-band top, and states are counted down to −17 eV. A shell may have gaps between its marks, so its centre is a mean and needn't be a level. Weight in a distant band can pull a mark far out, and the centre too.", "The shares of the highest filled and the lowest empty state are means over any states that are degenerate with them. Those within 0.3 eV can differ, since a flatter band nearby can outweigh that state.", "The rest of the states lies in shells that aren't named, such as most elements' outer s, or in no orbital, as between the atoms. Most metals' empty p shells aren't projected on, so their neighbours' counts and shares take in part of that weight.", "These states are calculated without spin–orbit coupling, which would split In 5p.", "The remaining notes are on the crystal's structure and ground state.", "The gap of a halide in r²SCAN+rVV10 is typically 25 to 35% too narrow, by our tests."], "structure": {"cell": {"a": 6.952, "c": 19.137}, "sites": [["Na", "3a", 0, 0, 0], ["Na", "3a", 0, 0, 0.4796], ["In", "3a", 0, 0, 0.1949], ["In", "3a", 0, 0, 0.6719], ["Cl", "9b", -0.0014, 0.3052, 0.7424], ["Cl", "9b", 0.0491, 0.7414, 0.5879]], "relaxed_in": "r²SCAN+rVV10", "starting_structure": "a calculated one from the Alexandria database"}, "values": {"filled_shells": {"In 5s": {"electrons_per_atom": 1.4, "centre_eV": -3.13, "lower_mark_eV": -8.7, "upper_mark_eV": -0.1}, "In 5p": {"electrons_per_atom": 1.1, "centre_eV": null, "lower_mark_eV": null, "upper_mark_eV": -2.5}, "Cl 3p": {"electrons_per_atom": 5.5, "centre_eV": -2.63, "lower_mark_eV": -4.3, "upper_mark_eV": -1.8}}, "shares_within_0.3_eV_of_the_valence_band_top_percent": {"In 5s": 51, "Cl 3p": 44, "In 5p": 2, "the rest": 3}, "shares_within_0.3_eV_of_the_conduction_band_bottom_percent": {"In 5s": 47, "Cl 3p": 31, "In 5p": 10, "the rest": 12}, "shares_of_the_highest_filled_state_percent": {"In 5s": 52, "Cl 3p": 45, "In 5p": 1, "the rest": 2}, "shares_of_the_lowest_empty_state_percent": {"In 5s": 44, "Cl 3p": 28, "In 5p": 17, "the rest": 11}}, "ground_state": {"method": "r²SCAN+rVV10", "program": "our DFT code", "energy_above_hull_meV_per_atom": 32, "magnetic_order": "none"}, "notes_on_the_results": {"notes": ["Part of In 5p lies far down, among the s bands, which pull its lower mark down to −15.0 eV, and can pull its centre too, which comes out at −7.04 eV, so neither is given as a value."]}, "run_times": {"this_property": ["Our DFT code, r²SCAN+rVV10 single point with density of states (10 atoms, 5×5×5 k-mesh, 10×10×10 k-mesh for the density of states): 34 s on 16 vCPUs (Intel Xeon)."]}}